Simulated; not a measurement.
{"formula": "Li2MgPdO4", "space_group": "P2/m", "property": "orbital make-up of the electronic states", "method": {"name": "r²SCAN, with Löwdin's projections of the states", "program": "our DFT code", "known_error": "In our tests on 61 crystals, our DFT code and VASP agreed within 0.05 eV on a centre and 1 point on a share nine times in ten, but another choice of orbitals often changes a share by 10 to 60% of itself, and typically moves a centre by 0.1 eV, or by 0.3 for an early metal's d and 0.7 for a metal's p."}, "notes": ["Our DFT code projects the states on free atoms' orbitals, made orthogonal by Löwdin's method, and our own script averages over energy, so counts and shares are approximate.", "A shell's centre is the mean energy of the middle 80% of its filled states, over all its element's atoms, and its marks are the means around their 10% and 90% points. Its count includes its share of the bonds, so a formally empty shell has one too.", "What a shell has below the lowest energy that is counted, as in the 2s bands of N, O and F, is left out, so its count can be short.", "Energies are from the valence-band top, and states are counted down to −12 eV. A shell may have gaps between its marks, so its centre is a mean and needn't be a level. Weight in a distant band can pull a mark far out, and the centre too.", "The shares of the highest filled and the lowest empty state are means over any states that are degenerate with them. Those within 0.3 eV can differ, since a flatter band nearby can outweigh that state.", "The rest of the states lies in shells that aren't named, such as most elements' outer s, or in no orbital, as between the atoms. Most metals' empty p shells aren't projected on, so their neighbours' counts and shares take in part of that weight.", "The remaining notes are on the crystal's structure and ground state.", "In our tests on compounds of Rh, Ir, Pd, Pt or Au with oxygen or a halogen, the gap in r²SCAN was typically 30 to 50% narrower than HSE06's, which may itself be too wide."], "structure": {"cell": {"a": 5.088, "b": 2.982, "c": 5.101, "beta": 108.72}, "sites": [["Li", "1a", 0, 0, 0], ["Li", "1f", 0, 0.5, 0.5], ["Mg", "1e", 0.5, 0.5, 0], ["Pd", "1g", 0.5, 0, 0.5], ["O", "2m", 0.2654, 0, 0.7551], ["O", "2n", 0.2715, 0.5, 0.2705]], "relaxed_in": "r²SCAN", "starting_structure": "a calculated one from the Alexandria database"}, "values": {"filled_shells": {"Pd 4d": {"electrons_per_atom": 7.9, "centre_eV": -4.2, "lower_mark_eV": -6.4, "upper_mark_eV": -1.1}, "O 2p": {"electrons_per_atom": 5.1, "centre_eV": -2.87, "lower_mark_eV": -5.9, "upper_mark_eV": -0.8}}, "shares_within_0.3_eV_of_the_valence_band_top_percent": {"O 2p": 80, "Pd 4d": 18, "the rest": 2}, "shares_within_0.3_eV_of_the_conduction_band_bottom_percent": {"Pd 4d": 47, "O 2p": 43, "the rest": 10}, "shares_of_the_highest_filled_state_percent": {"O 2p": 74, "Pd 4d": 24, "the rest": 2}, "shares_of_the_lowest_empty_state_percent": {"Pd 4d": 49, "O 2p": 39, "the rest": 13}}, "ground_state": {"method": "r²SCAN", "program": "our DFT code", "energy_above_hull_meV_per_atom": 30, "magnetic_order": "none"}, "run_times": {"this_property": ["Our DFT code, r²SCAN single point with density of states (8 atoms, 225 k-points, 2,736-point k-mesh for the density of states): 13 s on 16 vCPUs (Intel Xeon)."]}}